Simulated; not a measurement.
{"formula": "Sr2ScZn3Sn4", "space_group": "P-4m2", "property": "plasma frequency and Fermi velocity", "method": {"name": "r²SCAN", "program": "The DFT code and BoltzTraP2 26.3.1", "known_error": "In our tests on 28 metals, its plasma frequencies missed the measured ones by 13% in the median and were mostly too high, most of all in the magnets Fe and FeSn, at 1.7 and 2.6 times the measured."}, "notes": ["BoltzTraP2 interpolated the bands from 1350 irreducible k-points. The sums over the Fermi surface are at 300 K, without spin–orbit coupling. The plasma frequency is Drude's, unscreened. All electrons are taken to have one mean free path λ, which isn't calculated. Correlations that make electrons heavier are left out."], "values": {"plasma_frequency_eV": 4.39, "rms_fermi_velocity_1e5_m_per_s": 7.32, "resistivity_times_mean_free_path_1e-16_ohm_m2": 24.4, "lowest_plasma_frequency_eV": 1.32, "highest_plasma_frequency_eV": 5.29, "resistivity_times_mean_free_path_along_best_axis_1e-16_ohm_m2": 17.7, "resistivity_times_mean_free_path_along_worst_axis_1e-16_ohm_m2": 100}, "structure": {"cell": {"a": 4.687, "c": 11.634}, "sites": [["Sr", "2g", 0, 0.5, 0.2651], ["Sc", "1a", 0, 0, 0], ["Zn", "1b", 0.5, 0.5, 0], ["Zn", "2g", 0, 0.5, 0.6292], ["Sn", "1c", 0.5, 0.5, 0.5], ["Sn", "1d", 0, 0, 0.5], ["Sn", "2g", 0, 0.5, 0.8578]], "relaxed_in": "r²SCAN", "starting_structure": "a calculated one from the Alexandria database"}, "ground_state": {"method": "r²SCAN", "program": "dft", "energy_above_hull_meV_per_atom": 50, "magnetic_order": "none"}, "notes_on_the_results": {"notes": ["The plasma frequency is 5.29 eV in the ab plane and 1.32 along c, with a root mean square of 4.39. On their own k-mesh, these sums have 0.35 states per eV and atom at the Fermi level.", "The resistivity times λ is 17.7 × 10⁻¹⁶ Ω m² in the ab plane and 100 along c, with a harmonic mean of 24.4."]}, "run_times": {"this_property": ["r²SCAN single point with band energies (10 atoms, 196 k-points, bands at 40 k-points): 23 s on 4 vCPUs (AMD EPYC).", "r²SCAN single point with band energies, 8 runs (10 atoms, 196 k-points): from 15 s (bands at 92 k-points) to 55 s (bands at 1,350 k-points) on 16 vCPUs (AMD EPYC), summing to 4.5 min.", "BoltzTraP2, band interpolation and Boltzmann transport, 5 runs (10 atoms, 4 bands): from 4 s (40 irreducible k-points) to 14 s (1,350 irreducible k-points) on 4 vCPUs (Intel Xeon), summing to 36 s.", "Together these used 76 vCPU-minutes."]}}